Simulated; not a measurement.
{"material": "amorphous SiO₂/largely crystalline HfO₂ with an oxide layer of Ho, at 10.9×10¹⁴ cations/cm²", "family": "thinner and thicker dipole layers between amorphous silica and largely crystalline hafnia", "design": {"dopant": "Ho", "codopant": null, "share": 50, "cations": 12}, "added_cations_1e14_per_cm2": {"Ho": 10.88}, "method": "Learned potentials made this structure. NEP89 quenched the two films, and PET-MAD relaxed them, and then, with every mass set to 25 u, melted the middle of the stack at 5000 K, held it at 3200 K for 4.5 ps, cooled it to 1400 K in 9 ps and then to 100 K, and relaxed it. r²SCAN in our DFT code at 500 eV (PAW, Γ point, dipole correction) then relaxed it for up to 12 steps, towards 0.12 eV/Å. Atoms tagged 0 stayed where the potentials put them, and those tagged 2 moved as one body. The undoped stacks' and crystalline oxides' values were calculated beforehand in our DFT code, with the same PAW files. A threshold shift is the vacuum step of a blank, which is the same stack with a layer of HfO₂, less this stack's. The learned potential is poor for open 4f shells, so it melted Y in place of Ho, and only the DFT relaxation tells the two apart. There Ho is trivalent, with its 4f electrons held in the core, so their levels are left out of the gap. The blank's layer has as many cations as this one. What HSE06 adds to the blank is taken from a blank with eight. No cell was tested for whether bonds still join the silica to the hafnia.", "check_against_measurements": "At this dose the method failed its check. With La, Al and Y, mean shifts from the blank were 0.37 V off, where predicting no shift gives 0.29, though the three came out in the measured order. From the stack with no layer, which wasn't the check's zero, they were 0.20 V off. The measured values were interpolated or scaled from other doses, and the other elements and quantities are unchecked at this one. No measured shift was compared for Ho.", "limits": "There is no silicon channel, gate metal or fixed charge, and the layer was put at the interface by hand. The potentials have no explicit long-range electrostatics. PET-MAD's energies favour large dipoles more than r²SCAN's do, so it probably exaggerates differences between layers. The slab's free faces can set its gap. The melt's height is fixed by an assumed volume for each oxide, which the added thickness mostly repeats.", "note": "This is one small glass. Its step scatters from glass to glass by 0.6 to 1.2 V, depending on the layer, so only the mean of many is a prediction. A state's shares are as our DFT code divides it among the atoms, and another division would give other shares.", "caution": "Some of these results are doubtful; see the notes after them.", "zero_of_the_shifts": "The blank only adds HfO₂ to HfO₂, which should shift nothing, yet its vacuum step lies 0.41 ± 0.05 V from that of the stack with no layer, for an unknown cause. So the zero of these shifts is unsure by about that much, and those from the blank were mostly more negative than the measured ones.", "threshold_shift_of_all_cells_V": {"mean": -0.715, "standard_error": 0.075, "cells": 128, "mean_from_the_stack_with_no_layer": -0.305}, "r2SCAN": {"vacuum_step_hafnia_less_silica_eV": -1.137, "slab_gap_eV": 4.242, "highest_filled_state_shares": {"O": 0.96, "Si": 0.0, "Hf": 0.04, "Ho": 0.0}, "lowest_empty_state_shares": {"O": 0.64, "Si": 0.03, "Hf": 0.05, "Ho": 0.29}, "threshold_shift_V": -0.471, "largest_force_left_eV_per_angstrom": 0.085, "dopants": {"Ho": {"effective_coordination_number": 5.23, "oxygen_bond_angstrom": 2.238, "share_of_its_oxygens_on_Si": 0.43, "share_of_its_oxygens_on_Hf": 0.55}}, "Si_O_Si_bridges": 40, "oxygens_on_one_Si": 16, "O_O_bonds": 0}, "structure_from_the_learned_potentials": {"cell_angstrom": [10.5, 10.5, 31.0], "elements": "O Si O O O O Si O O O Si O O O Si O O Si O Si O Si O O O Si O Si Si O Si Si O O O O Si O O O O O Si O O O O O Si Si Si Si O O O O O O O O Si O O Si Si Si O O Si O Si O Hf O O O Hf Hf Hf O O O Hf Hf O O O Hf Hf O O Hf O O O O Hf O O Hf Hf Hf O O O O O O Hf O Hf O O O O O Hf O Hf Hf O Hf O Hf O O O O O O Hf O Hf O O O O O Hf Hf O O O O O O Ho Ho O Ho O Ho Ho Ho Ho O O Ho O O Ho Ho O O O O O Ho O O Ho O O O", "tags": "101011110110010110111010100010111101110000100001001010100100000101101100222222211122122112121111122112221122211121212121212121212211221212111211111111111111111111111111111111", "positions_angstrom": [[7.776, 2.763, 11.042], [9.276, 6.598, 9.021], [1.317, 10.296, 10.544], [2.996, 5.014, 5.304], [7.602, 3.013, 13.704], [5.722, 8.802, 12.663], [1.21, 6.451, 16.944], [0.164, 0.41, 12.911], [1.563, 6.036, 7.035], [8.798, 6.228, 10.522], [0.28, 0.761, 11.322], [9.256, 2.443, 7.589], [2.486, 1.594, 9.029], [5.407, 2.838, 12.102], [8.118, 1.306, 7.478], [9.317, 0.654, 10.608], [3.113, 8.833, 11.548], [5.619, 5.34, 8.575], [3.713, 0.843, 11.356], [2.941, 10.095, 10.59], [7.035, 5.055, 12.172], [3.418, 9.474, 7.558], [2.709, 5.978, 17.372], [8.483, 7.932, 8.503], [5.4, 0.739, 13.529], [4.455, 5.193, 6.007], [5.246, 6.572, 5.645], [1.819, 4.564, 6.372], [4.372, 1.666, 12.568], [4.248, 5.209, 7.665], [10.402, 8.915, 16.546], [1.733, 2.853, 9.856], [4.188, 5.072, 12.618], [0.978, 5.617, 15.548], [0.328, 7.123, 8.968], [8.03, 7.29, 12.895], [6.469, 10.169, 12.777], [2.868, 3.847, 10.456], [0.644, 3.569, 8.876], [4.739, 2.2, 7.721], [10.146, 8.079, 6.594], [4.772, 8.794, 6.982], [8.481, 5.947, 12.095], [6.522, 4.073, 8.056], [7.016, 1.912, 6.444], [3.622, 9.763, 9.161], [6.17, 6.789, 8.103], [6.806, 0.318, 11.317], [5.922, 2.996, 6.965], [5.887, 7.631, 6.73], [7.808, 1.248, 10.448], [8.675, 8.676, 7.077], [3.281, 2.114, 13.687], [8.685, 10.321, 7.126], [0.905, 2.256, 11.121], [0.257, 4.085, 6.268], [2.465, 3.141, 6.893], [1.326, 8.07, 16.607], [2.119, 8.528, 7.411], [7.323, 1.287, 8.892], [10.026, 3.853, 7.722], [3.101, 0.407, 6.825], [5.366, 3.873, 5.705], [2.308, 7.585, 12.202], [0.922, 7.451, 7.474], [6.94, 3.402, 12.285], [2.584, 6.366, 11.095], [9.201, 5.213, 8.122], [3.663, 5.144, 11.069], [5.025, 5.361, 10.105], [3.167, 1.871, 7.573], [7.318, 8.254, 6.24], [9.746, 2.308, 24.166], [8.392, 9.312, 25.627], [3.141, 5.808, 25.637], [8.391, 5.808, 25.628], [9.759, 5.807, 24.159], [7.09, 4.056, 25.266], [9.759, 9.309, 24.158], [9.509, 5.777, 22.018], [1.923, 2.409, 18.157], [9.517, 9.268, 21.972], [1.844, 7.558, 25.266], [7.096, 7.559, 25.258], [4.262, 5.741, 21.981], [8.333, 0.572, 23.676], [5.942, 2.31, 25.694], [8.122, 0.59, 21.487], [8.154, 7.565, 21.647], [3.083, 4.051, 23.685], [1.684, 5.821, 21.846], [1.837, 0.56, 25.274], [1.727, 4.434, 19.737], [4.163, 9.292, 21.967], [7.033, 9.179, 21.504], [9.286, 7.459, 19.991], [3.121, 0.65, 18.208], [0.689, 2.308, 25.696], [5.612, 4.056, 23.882], [3.233, 3.958, 18.126], [2.803, 4.092, 21.603], [4.507, 5.808, 24.164], [0.363, 4.056, 23.883], [5.951, 5.813, 25.686], [6.492, 7.385, 18.835], [9.456, 2.36, 21.977], [3.096, 7.56, 23.682], [5.611, 0.562, 23.882], [4.495, 2.31, 24.173], [1.752, 2.292, 21.503], [2.769, 0.5, 21.622], [4.296, 9.466, 17.999], [5.952, 9.307, 25.688], [4.611, 2.263, 18.079], [5.622, 7.56, 23.87], [9.522, 0.543, 20.05], [7.09, 0.561, 25.265], [6.762, 3.871, 19.804], [4.506, 9.31, 24.166], [0.159, 9.284, 20.167], [3.133, 2.311, 25.654], [2.803, 7.59, 21.541], [8.334, 4.049, 23.677], [8.215, 4.0, 21.501], [0.7, 5.812, 25.69], [1.384, 7.588, 20.008], [3.14, 9.311, 25.638], [4.242, 2.323, 22.079], [0.363, 0.563, 23.883], [3.082, 0.572, 23.687], [5.413, 5.739, 20.172], [4.149, 7.35, 19.978], [1.838, 4.055, 25.273], [8.383, 2.31, 25.645], [9.516, 4.17, 19.945], [0.374, 7.559, 23.873], [7.824, 10.184, 13.692], [8.346, 7.56, 23.672], [5.504, 2.258, 20.444], [0.298, 5.838, 20.275], [6.994, 5.906, 21.408], [0.699, 9.306, 25.689], [6.708, 0.71, 19.945], [0.083, 6.108, 18.046], [0.762, 7.895, 12.551], [6.956, 2.347, 21.85], [8.514, 7.08, 17.871], [5.597, 6.837, 13.267], [1.626, 0.157, 19.547], [4.579, 7.307, 17.413], [5.076, 5.215, 18.139], [6.696, 3.817, 17.583], [9.623, 8.726, 13.594], [3.16, 5.408, 14.705], [0.364, 2.348, 19.852], [9.319, 7.89, 15.824], [3.129, 7.249, 13.558], [5.432, 9.334, 20.001], [2.906, 0.706, 16.174], [10.417, 10.178, 15.514], [4.662, 1.864, 15.629], [8.381, 1.433, 14.932], [9.582, 5.178, 12.951], [4.173, 3.972, 20.087], [9.896, 9.116, 18.057], [8.108, 5.175, 16.717], [4.984, 6.55, 15.358], [1.34, 1.275, 14.689], [6.819, 2.07, 16.256], [10.21, 2.634, 15.156], [9.529, 4.703, 15.014], [3.698, 3.746, 16.087], [4.086, 0.706, 20.1], [1.617, 9.353, 21.753]]}, "structure_after_r2SCAN": {"cell_angstrom": [10.5, 10.5, 31.0], "elements": "O Si O O O O Si O O O Si O O O Si O O Si O Si O Si O O O Si O Si Si O Si Si O O O O Si O O O O O Si O O O O O Si Si Si Si O O O O O O O O Si O O Si Si Si O O Si O Si O Hf O O O Hf Hf Hf O O O Hf Hf O O O Hf Hf O O Hf O O O O Hf O O Hf Hf Hf O O O O O O Hf O Hf O O O O O Hf O Hf Hf O Hf O Hf O O O O O O Hf O Hf O O O O O Hf Hf O O O O O O Ho Ho O Ho O Ho Ho Ho Ho O O Ho O O Ho Ho O O O O O Ho O O Ho O O O", "tags": "101011110110010110111010100010111101110000100001001010100100000101101100222222211122122112121111122112221122211121212121212121212211221212111211111111111111111111111111111111", "positions_angstrom": [[7.988, 2.592, 11.027], [9.276, 6.598, 9.021], [1.424, 10.221, 10.587], [2.996, 5.014, 5.304], [7.971, 2.848, 13.655], [5.951, 8.484, 12.405], [1.501, 5.961, 16.591], [0.148, 0.319, 12.858], [1.563, 6.036, 7.035], [8.784, 6.216, 10.497], [0.335, 0.682, 11.282], [9.256, 2.443, 7.589], [2.486, 1.594, 9.029], [5.663, 2.632, 12.202], [8.118, 1.306, 7.478], [9.443, 0.511, 10.444], [3.261, 8.858, 11.679], [5.619, 5.34, 8.575], [3.899, 0.814, 11.189], [3.039, 10.036, 10.621], [7.182, 4.843, 12.129], [3.418, 9.474, 7.558], [2.991, 5.45, 17.011], [8.483, 7.932, 8.503], [5.525, 0.396, 13.36], [4.455, 5.193, 6.007], [5.246, 6.572, 5.645], [1.819, 4.564, 6.372], [4.565, 1.464, 12.48], [4.248, 5.209, 7.665], [10.728, 8.449, 16.269], [1.722, 2.828, 9.836], [4.278, 4.797, 12.48], [1.276, 5.19, 15.163], [0.328, 7.123, 8.968], [8.204, 6.999, 12.956], [6.628, 9.873, 12.609], [2.865, 3.844, 10.356], [0.644, 3.569, 8.876], [4.739, 2.2, 7.721], [10.146, 8.079, 6.594], [4.772, 8.794, 6.982], [8.625, 5.738, 12.037], [6.522, 4.073, 8.056], [7.016, 1.912, 6.444], [3.622, 9.763, 9.161], [6.17, 6.789, 8.103], [6.957, 0.128, 11.206], [5.922, 2.996, 6.965], [5.887, 7.631, 6.73], [7.931, 1.108, 10.383], [8.675, 8.676, 7.077], [3.445, 1.85, 13.573], [8.685, 10.321, 7.126], [0.93, 2.196, 11.106], [0.257, 4.085, 6.268], [2.465, 3.141, 6.893], [1.631, 7.588, 16.318], [2.119, 8.528, 7.411], [7.323, 1.287, 8.892], [10.026, 3.853, 7.722], [3.101, 0.407, 6.825], [5.366, 3.873, 5.705], [2.561, 7.499, 12.254], [0.922, 7.451, 7.474], [7.187, 3.203, 12.29], [2.79, 6.385, 11.038], [9.201, 5.213, 8.122], [3.723, 5.064, 10.986], [5.108, 5.316, 10.105], [3.167, 1.871, 7.573], [7.318, 8.254, 6.24], [10.073, 1.674, 23.735], [8.718, 8.677, 25.196], [3.467, 5.173, 25.206], [8.718, 5.173, 25.197], [10.086, 5.172, 23.728], [7.416, 3.421, 24.835], [10.085, 8.675, 23.727], [9.83, 5.147, 21.587], [2.2, 1.796, 17.736], [9.835, 8.63, 21.562], [2.171, 6.923, 24.836], [7.423, 6.924, 24.827], [4.574, 5.117, 21.569], [8.659, -0.063, 23.245], [6.268, 1.676, 25.264], [8.432, -0.028, 21.064], [8.455, 6.94, 21.232], [3.409, 3.416, 23.254], [1.994, 5.194, 21.423], [2.163, -0.075, 24.843], [2.027, 3.82, 19.315], [4.49, 8.663, 21.535], [7.352, 8.56, 21.095], [9.596, 6.833, 19.589], [3.425, 0.033, 17.845], [1.015, 1.674, 25.265], [5.938, 3.421, 23.451], [3.504, 3.377, 17.783], [3.101, 3.465, 21.197], [4.833, 5.174, 23.733], [0.69, 3.421, 23.452], [6.278, 5.179, 25.255], [6.799, 6.816, 18.478], [9.786, 1.746, 21.547], [3.422, 6.926, 23.251], [5.937, -0.072, 23.451], [4.821, 1.675, 23.742], [2.077, 1.672, 21.062], [3.093, -0.123, 21.207], [4.623, 8.884, 17.63], [6.279, 8.672, 25.257], [4.873, 1.667, 17.718], [5.948, 6.925, 23.439], [9.85, -0.061, 19.666], [7.416, -0.074, 24.834], [7.068, 3.288, 19.381], [4.833, 8.675, 23.735], [0.48, 8.671, 19.806], [3.459, 1.676, 25.224], [3.111, 6.97, 21.125], [8.66, 3.415, 23.246], [8.543, 3.378, 21.071], [1.026, 5.177, 25.259], [1.696, 6.974, 19.6], [3.467, 8.677, 25.207], [4.571, 1.684, 21.651], [0.689, -0.072, 23.452], [3.408, -0.063, 23.256], [5.719, 5.126, 19.809], [4.453, 6.736, 19.568], [2.165, 3.421, 24.842], [8.71, 1.676, 25.214], [9.837, 3.536, 19.512], [0.7, 6.924, 23.442], [7.968, 9.895, 13.54], [8.673, 6.926, 23.242], [5.826, 1.639, 20.006], [0.597, 5.222, 19.855], [7.311, 5.279, 21.019], [1.025, 8.671, 25.258], [7.024, 0.077, 19.526], [0.352, 5.564, 17.643], [1.015, 7.747, 12.61], [7.28, 1.735, 21.406], [8.805, 6.613, 17.51], [5.763, 6.542, 13.096], [1.942, -0.449, 19.183], [4.864, 6.752, 17.134], [5.34, 4.65, 17.791], [7.005, 3.398, 17.188], [9.765, 8.471, 13.472], [3.443, 4.96, 14.501], [0.67, 1.72, 19.442], [9.614, 7.485, 15.522], [3.449, 7.011, 13.513], [5.749, 8.725, 19.622], [3.231, 0.139, 15.827], [10.733, 9.774, 15.321], [4.95, 1.372, 15.415], [8.707, 1.11, 14.693], [9.798, 4.888, 12.674], [4.479, 3.351, 19.702], [10.201, 8.567, 17.773], [8.397, 4.762, 16.378], [5.301, 6.016, 15.123], [1.603, 0.94, 14.583], [7.108, 1.614, 15.978], [10.493, 2.29, 15.064], [9.798, 4.314, 14.727], [4.0, 3.253, 15.788], [4.42, 0.078, 19.697], [1.944, 8.726, 21.371]]}, "notes_on_the_results": {"known_limit": "Where our DFT code holds a lanthanide's 4f shell in the core, it uses pslibrary's PAW files with an added f projector. That projector was set by agreement with VASP, so a repeat in VASP isn't wholly independent. "}, "run_times": ["melt and quench of 2 cells with the learned potential PET-MAD, 64 runs (174 atoms): 2,765 to 5,926 s each on 4 vCPUs (AMD EPYC, Intel Xeon).", "r²SCAN relaxation in our DFT code, 128 runs (174 atoms): 174 to 1,104 s each on 16 vCPUs (AMD EPYC, Intel Xeon).", "HSE06 single point in our DFT code, 4 runs (174 atoms): 585 to 1,023 s each on 16 vCPUs (AMD EPYC, Intel Xeon)."]}